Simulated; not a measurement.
{"formula": "Mg3HgTe4", "space_group": "P-43m", "property": "self-trapping of a carrier as a small polaron", "of": {"carrier": "hole"}, "method": {"name": "r²SCAN+rVV10 supercell at one k-point, searched from several distortions in PBEsol, with the carrier's self-interaction avoided by taking its energy from an orbital of the distorted, neutral cell and its forces from a run with a twentieth of it, and corrected for the cell's size", "program": "VASP 6.6.1, with our DFT code for the permittivities, and pydefect 0.10.1 for the correction", "known_error": "In 34 cases in oxides and halides, of which only three were free holes, it agreed with measurement on whether a carrier traps itself."}, "notes": ["A starting distortion around a single atom was calculated for Te, and for no other element.", "The values leave out spin–orbit coupling.", "The remaining notes are on the crystal's structure and ground state.", "The gap in r²SCAN+rVV10 is typically 20 to 30% too narrow, by our tests.", "With spin–orbit coupling a gap in r²SCAN+rVV10 is usually too narrow, so it needn't be nearer the real one than the gap without."], "values": {"trapping_energy_eV": 0.0}, "structure": {"cell": {"a": 6.459}, "sites": [["Mg", "3c", 0, 0.5, 0.5], ["Hg", "1a", 0, 0, 0], ["Te", "4e", 0.2538, 0.2538, 0.2538]], "relaxed_in": "r²SCAN+rVV10", "starting_structure": "a calculated one, made by putting other elements into a structure from the Materials Project or the Crystallography Open Database and relaxing it with the learned potential PET-OMat"}, "ground_state": {"method": "r²SCAN+rVV10", "program": "our DFT code", "energy_above_hull_meV_per_atom": 10, "magnetic_order": "none"}, "notes_on_the_results": {"notes": ["The supercell has 48 atoms, and its images lie 11.2 Å apart. In that cell, at one mean-value k-point, away from Γ, VASP relaxed four starting distortions with PBEsol, and then with r²SCAN+rVV10 the two lowest that stayed localised. In r²SCAN+rVV10, at that k-point, the undistorted cell's highest filled orbital is 85% on Te and 11% on Hg, counting only what lies within spheres about the atoms. The hole's level is the energy of the highest filled orbital of the distorted, neutral cell.", "A localised hole is only metastable, and costs 0.11 eV more than a free one at the valence-band top. So the trapping energy is given as 0. Its level lies 0.46 eV above that edge, and the distortion costs 0.57 eV.", "60% of its orbital is on one Te. The Te's 3 bonds to Mg, of 2.78 Å, lengthen by 0.04 Å, and its bond to Hg, of 2.84 Å, lengthens by 0.79 Å. The Te moves 0.33 Å relative to those neighbours.", "These energies already include pydefect's correction for the cell's small size, mostly for the ions' polarisation beyond it. It lowers the hole's energy by 0.11 eV and deepens its level by 0.21 eV, but those parts depend on the supercell, and only the totals belong to the crystal. The correction uses a high-frequency permittivity of 6.3, and a static permittivity of 10.0."]}, "run_times": {"this_property": ["Our DFT code, r²SCAN single point, 2 runs (8 atoms): 6 s (128 k-points) and 9 s (32 k-points) on 4 vCPUs (AMD EPYC).", "Our DFT code, r²SCAN single point with band energies, 2 runs (8 atoms, 32 k-points): 5 s (bands at 4 k-points) and 6 s (bands at 19 k-points) on 4 vCPUs (AMD EPYC 9R45).", "Our DFT code, r²SCAN DFPT Γ-point phonons, permittivity and Born charges with their ground state (8 atoms, 54 k-points, further k-points of its own for the field's response): 3.1 min on 4 vCPUs (Intel Xeon Platinum 8488C).", "pydefect, finite-size charge corrections, 6 runs: 3 to 4 s each on 4 vCPUs (AMD EPYC), summing to 22 s."]}}